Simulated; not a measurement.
{"formula": "Na2Ni(SeO3)2", "space_group": "P-3", "property": "magnetic ground state among collinear orders", "method": {"name": "r²SCAN+U (U = 2.4 eV on Ni)", "program": "dft", "known_error": "On oxides and halides with a U in our tests, it told rightly whether a magnet has a net moment or is an antiferromagnet in 158 of 184, missed measured ordered moments by 0.3 μB on average, and gave an order to 10 of 11 that really have none. Its competing phases and elements may have used any of our builds. Put on one zero, their energies agreed within 0.13 meV per atom in nine of ten, but about one magnetic run in fifty ended in another state."}, "notes": ["The moments are spins alone, and a site's is that within a sphere whose radius is about 0.4 of its atom's shortest bond.", "In our tests on oxides of divalent Mn or Ni, the gap in r²SCAN with a U was mostly too narrow, by up to 1.8 eV."], "caution": "Some of these results are doubtful; see the notes after them.", "structure": {"cell": {"a": 5.399, "c": 5.822}, "sites": [["Na", "2d", "1/3", "2/3", 0.4052], ["Ni", "1a", 0, 0, 0], ["Se", "2d", "1/3", "2/3", 0.9101], ["O", "6g", 0.1057, 0.3515, 0.7763]], "relaxed_in": "r²SCAN+U (U = 2.4 eV on Ni)", "starting_structure": "a calculated one from the Alexandria database"}, "values": {"magnetic_order": "antiferromagnetic", "kind_of_order_is_decided_in_this_method": true, "net_moment_μB_per_formula_unit": 0.0, "site_moments_μB": {"Ni": [1.73, -1.73], "O": [0.03, -0.03]}, "list_of_orders": [{"order": "the ground state's order (spins opposed in 2/3 of the Ni–Ni pairs at 5.40 Å and none at 5.82 Å)", "energy_meV_per_magnetic_atom": -2.8}, {"order": "spins opposed in 2/3 of the Ni–Ni pairs at 5.40 Å and all at 5.82 Å", "energy_meV_per_magnetic_atom": -2.8}, {"order": "spins opposed in none of the Ni–Ni pairs at 5.40 Å and all at 5.82 Å", "energy_meV_per_magnetic_atom": 0.0}, {"order": "parallel spins", "energy_meV_per_magnetic_atom": 0}]}, "ground_state": {"method": "r²SCAN+U", "program": "dft", "energy_above_hull_meV_per_atom": 59}, "notes_on_the_results": {"notes": ["By their coarse meshes of k-points, the list's energies can be several meV off.", "Spins are opposed in 2/3 of the Ni–Ni pairs at 5.40 Å and in none at 5.82 Å. The spins form alternating (100) layers, 4.7 Å apart.", "This is the lowest state found from five collinear starts. The list's distances and energies, per Ni, are from rougher runs with fewer k-points, on the structure relaxed from parallel spins. With the full k-points, and relaxed only where that promised a gain, this state lies 2.8 meV per Ni below parallel spins. Relaxing this order promised next to no gain, so its structure is the one to which the parallel start relaxed. The list leaves out the state without moments, which lies at +2606."]}}